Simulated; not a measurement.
{"formula": "Zr3Ru3Ge2B", "space_group": "P-62m", "property": "optical response and colour of a metal", "method": {"name": "r²SCAN", "program": "our DFT code", "known_error": "In our tests on 21 metals, its reflectance near 633 nm missed the measured one by 4 percentage points in the median, but by 19 to 28 in copper, TiN and AuAl₂, and in an earlier test by 38 in VN."}, "notes": ["The spectrum is that of independent particles, without local fields or spin–orbit coupling. The free electrons' damping isn't calculated, but taken as 0.1 eV. The transitions between bands are smeared by 0.1 eV, and their lifetimes, which would smooth peaks and dips, are left out.", "A reflectance is a flat surface's at normal incidence, and the colour is that of its mirror reflection in daylight. They and ε are means over polarisations. The film is free-standing and has that mean ε, and the sunlight is AM1.5G. The sphere is far smaller than the wavelength, and a value for a range is a mean over photon energy. The dip is the lowest clear local minimum from 390 to 750 nm, and its place is only rough.", "The lowest plasmon is taken as the first energy at which ε₁ rises through zero with an ε₂ under 2, or under 5 if that zero is sharp. The strongest peak of energy loss can lie far higher. Over 8 eV ε₁ often grazes zero, so the plasmon can be many eV wide, and another zero could have counted. Its energy hasn't been tested against measurement."], "caution": "Some of these results are doubtful; see the notes after them.", "values": {"unscreened_plasma_energy_of_free_electrons_eV": 3.48, "least_unscreened_plasma_energy_over_polarisations_eV": 1.36, "polarisation_of_plasmon_and_onset": "along c", "lowest_plasmon_eV": 20.0, "interband_onset_eV": null, "reflectance_percent": {"450 nm": 50, "550 nm": 56, "633 nm": 56, "650 nm": 55}, "permittivity_at_633_nm": {"ε1": 14, "ε2": 30}, "dip_in_reflectance": {"wavelength_nm": 460, "reflectance_percent": 50}, "interband_ε2": {"0.5 eV": 17, "0.75 eV": 27, "1 eV": 18, "1.25 eV": 25, "1.5 eV": 26, "2 eV": 30, "3 eV": 21, "5 eV": 11}, "colour_CIELAB": {"L*": 79, "a*": 0, "b*": 5, "C*": 5}, "sunlight_absorbed_by_an_opaque_piece_percent": 44, "daylight_through_a_10_nm_film_percent": 16, "width_of_hyperbolic_range_eV": 0.35, "absorption_of_a_small_sphere_in_water_um2_per_um3": {"400 to 700 nm": 9.9, "700 to 1350 nm": 3.5}, "mean_interband_ε2_from_800_to_2500_nm": 23}, "structure": {"cell": {"a": 6.767, "c": 3.492}, "sites": [["Zr", "3f", 0.3867, 0, 0], ["Ru", "3g", 0.7698, 0, 0.5], ["Ge", "2d", "1/3", "2/3", 0.5], ["B", "1a", 0, 0, 0]], "relaxed_in": "r²SCAN", "starting_structure": "a calculated one, made by putting other elements into a structure from the Materials Project or the Crystallography Open Database and relaxing it with the learned potential PET-OMat"}, "ground_state": {"method": "r²SCAN", "program": "our DFT code", "energy_above_hull_meV_per_atom": 13, "magnetic_order": "none"}, "repeats": [{"of": "a metal's optical spectrum", "report": ["Where the record gives no value, any figure that this repeat has for it isn't a value either.", "Optical spectrum by independent particles, in VASP with r²SCAN, on the structure that r²SCAN relaxed in our DFT code, without local fields or spin–orbit coupling. It takes from our DFT code what the highest bands add to ε₁. The free electrons' damping isn't calculated, but taken as 0.1 eV. VASP smears the transitions by 0.21 eV, against 0.1 in our DFT code, so more of the lowest ones' absorption can show at 0.5 eV.", "The free electrons' plasma energy is 3.37 eV (1.4 across c and 5.5 along c). The plasmon is given for light polarised along c, where the crystal conducts best. That polarisation's ε₁ first rises through zero at 1.60 eV, but with an ε₂ of 21 that is too damped to count as a plasmon. The lowest zero that is sharp, or has little loss, is the plasmon at 20.05 eV.", "The transitions between bands give a mean ε₂ of 19 at 0.5 eV, 21 at 1 eV, 28 at 2 eV, 21 at 3 eV and 12 at 5 eV. Up to 8 eV, it has a peak of 28 at 2.0 eV. For light polarised along c, their ε₂ is already over 1 at 0.3 eV, the lowest energy that is looked at, so no onset is given. A clear window, in which it stays under 1 just above the plasmon, is looked for only where the plasmon lies under 5 eV.", "At 633 nm (1.96 eV) the mean ε is 13 + 28i, which carries no surface plasmon at this wavelength, so that the quality −ε₁/ε₂ counts as 0, and a flat surface reflects 55%, as a mean over polarisations. By axis it reflects 56% across c and 53% along c, a contrast of 3 points.", "It reflects 51% at 450 nm, 55% at 550 nm and 55% at 650 nm, with a dip to 51% at 443 nm. In daylight that is a lightness L* of 79, with a* = 0 (red is positive and green negative) and b* = 4 (yellow is positive and blue negative), for a chroma of 4.", "An opaque piece absorbs 44% of sunlight (AM1.5G), and a free film 10 nm thick, with its ε averaged over directions, would pass 16% of daylight.", "A sphere of it in water, far smaller than the wavelength, has a cross-section for absorption, in μm² for each μm³, of 9.9 from 400 to 700 nm and 3.4 from 700 to 1350 nm, as means over photon energy. It has no strong, clear peak between 0.5 and 5 eV, but rises to 46 by 5 eV. The sphere's plasmon needs ε₁ near −3.5 and a small ε₂.", "From 800 to 2500 nm the transitions between bands give a mean ε₂ of 23. Within that range their ε₂ is 19 at 0.5 eV, 23 at 0.75 eV, 21 at 1 eV, 25 at 1.25 eV and 27 at 1.5 eV.", "From 0.3 eV, the lowest energy that is looked at, to 0.65 eV it is hyperbolic: ε₁ is negative for one polarisation and positive for another, and in both larger in size than ε₂. The loss matters least at 0.40 eV, where ε is 32 + 16i across c and −148 + 76i along c. Its upper end is set by the negative ε₁, and just beyond it ε is −36 + 36i along c.", "These values are from the mean of the spectra on several k-meshes, whose plasma energies are 3.3, 3.4 and 3.4 eV."]}], "notes_on_the_results": {"notes": ["The free electrons' plasma energy is 3.48 eV (1.4 across c and 5.7 along c). The plasmon is given for light polarised along c, where the crystal conducts best. That polarisation's ε₁ first rises through zero at 1.56 eV, but with an ε₂ of 19 that is too damped to count as a plasmon. The lowest zero that is sharp, or has little loss, is the plasmon at 20.00 eV.", "Up to 8 eV, the mean ε₂ of the transitions between bands has local peaks of 27 at 0.8 eV, 29 at 1.4 eV and 30 at 2.0 eV. For light polarised along c, the ε₂ of the transitions between bands is already over 1 at 0.3 eV, the lowest energy that is looked at, so no onset is given. A clear window, in which it stays under 1 just above the plasmon, is looked for only where the plasmon lies under 5 eV.", "At 633 nm, depending on the polarisation, it reflects 57% across c and 54% along c, a contrast of 3 points.", "The absorption of a small sphere of it in water has no strong, clear peak between 0.5 and 5 eV, but rises to 48 μm² per μm³ by 5 eV. The sphere's plasmon needs ε₁ near −3.5 and a small ε₂.", "From 0.3 eV, the lowest energy that is looked at, to 0.65 eV the crystal is hyperbolic: ε₁ is negative for one polarisation and positive for another, and in both larger in size than ε₂. The loss matters least at 0.42 eV, where ε is 35 + 16i across c and −141 + 64i along c. Its upper end is set by the negative ε₁, and just beyond it ε is −37 + 37i along c.", "Its free electrons move almost only along one direction. Such a metal often opens a gap by a Peierls distortion, which needs a larger cell or less symmetry than the relaxation allows."]}, "run_times": {"this_property": ["Our DFT code, r²SCAN single point with independent-particle optics (9 atoms, 637 k-points, 133 bands, k·p interpolation between the k-points): 1.9 min on 4 vCPUs (AMD EPYC)."]}}